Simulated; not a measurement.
{"formula": "CoTa2Se6", "space_group": "P-1", "property": "magnetic ground state among collinear orders", "method": {"name": "r²SCAN+rVV10", "program": "dft", "known_error": "On metals of V to Ni other than oxides and halides in our tests, it told rightly whether a magnet has a net moment or is an antiferromagnet in 82 of 96, made strong magnets' net moments 14% too large on average, and gave moments to 13 of 22 that have no magnetic order. Its competing phases and elements may have used any of our builds. Put on one zero, their energies agreed within 0.13 meV per atom in nine of ten, but about one magnetic run in fifty ended in another state."}, "notes": ["The moments are spins alone, and a site's is that within a sphere whose radius is about 0.4 of its atom's shortest bond.", "The values with spin–orbit coupling rest on a further run, with no atom moved and the spins started along c. All the others leave it out.", "Moments that are too large can reverse the polarisation's sign, as they do in iron.", "In our tests, without rVV10, r²SCAN made most magnetic metals' net moments too large, a few by over half. A weak moment can be several times too large, and even a large one may not be real.", "Without a U, r²SCAN+rVV10 can turn an insulating sulfide or selenide with moments into a metal, as r²SCAN did GaV₄S₈ in our tests, though most such metals had no gap in HSE06 either."], "caution": "Some of these results are doubtful; see the notes after them.", "structure": {"cell": {"a": 3.38, "b": 6.536, "c": 9.415, "alpha": 79.57, "beta": 81.47, "gamma": 76.4}, "sites": [["Co", "1a", 0, 0, 0], ["Ta", "2i", 0.3043, 0.0681, 0.2882], ["Se", "2i", 0.0354, 0.2187, 0.7733], ["Se", "2i", 0.2243, 0.7031, 0.8814], ["Se", "2i", 0.3343, 0.7803, 0.5376]], "relaxed_in": "r²SCAN+rVV10", "starting_structure": "a calculated one from the Alexandria database"}, "values": {"magnetic_order": "ferromagnetic", "kind_of_order_is_decided_in_this_method": false, "net_moment_μB_per_formula_unit": 0.81, "magnetisation_T": 0.048, "site_moments_μB": {"Co": 1.18, "Ta": -0.09}, "spin_polarisation_at_fermi_level_percent": -50, "with_spin_orbit": {"sizes_of_spin_moments_μB": {"Co": 1.18}, "net_spin_moment_μB_per_formula_unit": 0.79}, "without_it_on_the_same_k_points": {"sizes_of_spin_moments_μB": {"Co": 1.19}, "net_spin_moment_μB_per_formula_unit": 0.79}, "list_of_orders": [{"order": "spins opposed in none of the Co–Co pairs at 3.38 Å, all at 6.57 Å and none at 9.44 Å", "energy_meV_per_magnetic_atom": -0.1}, {"order": "parallel spins", "energy_meV_per_magnetic_atom": 0}, {"order": "spins opposed in none of the Co–Co pairs at 3.38 Å, all at 6.57 Å and half at 9.44 Å", "energy_meV_per_magnetic_atom": 1.1}, {"order": "spins opposed in none of the Co–Co pairs at 3.38 Å, all at 6.57 Å and all at 9.44 Å", "energy_meV_per_magnetic_atom": 2.7}, {"order": "spins opposed in all of the Co–Co pairs at 3.38 Å, half at 6.57 Å and half at 9.44 Å", "energy_meV_per_magnetic_atom": 24}]}, "ground_state": {"method": "r²SCAN+rVV10", "program": "dft", "energy_above_hull_meV_per_atom": 58}, "notes_on_the_results": {"notes": ["By their coarse meshes of k-points, the list's energies can be several meV off.", "The polarisation is averaged over about 0.1 eV, and is negative since it favours the minority spin.", "The crystal's relaxation began in space group C2/m with 9 atoms in the primitive cell, and didn't keep that symmetry.", "The magnetic order is undecided, since an order that lay near or below parallel spins in rougher runs has no final run on this structure. The values are for the lowest that has one.", "This is the lowest state found from 17 collinear starts. The list's distances and energies, per Co, are from rougher runs with fewer k-points, on the structure to which parallel spins first relaxed. With the two compared states relaxed and with the full k-points, the best other state (spins opposed in half of the pairs at 3.38 Å, 1/4 at 6.57 Å and 1/4 at 9.44 Å) lies 11.3 meV per Co higher. The list leaves out further states, from +4.2 up.", "Parallel spins gain 17.4 meV per Co by a distortion that changes the crystal's symmetry, to which an opposed order led.", "Another order, which lay 0.1 meV per Co below parallel spins in the rougher runs, has no final run on this state's structure. So their lead may be smaller."]}}